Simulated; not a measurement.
{"formula": "Na4Dy3TmSe8", "space_group": "R-3m", "property": "effective masses", "method": {"name": "r²SCAN+rVV10 without spin–orbit coupling or phonons, as the bare bands' conductivity masses, averaged over each edge's carriers at 300 K", "program": "Our DFT code and BoltzTraP2 26.3.1", "known_error": "We have no test with 4f electrons in the core, and in our tests against HSE06 with spin–orbit coupling, r²SCAN's mean masses were 8% off for the electrons of 12 semiconductors and 13% off for the holes of nine, which were mostly too light."}, "notes": ["A carrier's mass is the harmonic mean over directions.", "The distance to the next band is the least at one k-point, among the states within 0.1 eV of the edge.", "Real 4f levels, which are left out, can lie within the gap, and then take the place of a band edge.", "Spin–orbit coupling splits a degenerate valence top, and can make the holes' density-of-states mass lighter.", "The calculated cell is nearly 4 copies of a smaller one. That folds the bands, so the next band can be the same one, brought from another wavevector.", "The remaining notes are on the crystal's structure and ground state.", "Dy and Tm are calculated as trivalent, with their 4f electrons held in the core, so those moments and levels are left out. Their PAW files are pslibrary's, regenerated with an added f projector that was set by agreement with VASP.", "Tm's empty 4f level may really lie below the conduction band, and narrow the gap.", "The gap in r²SCAN+rVV10 is usually too narrow, unless a real 4f level lies inside it."], "structure": {"cell": {"a": 8.178, "c": 20.588}, "sites": [["Na", "3a", 0, 0, 0], ["Na", "9e", 0.5, 0, 0], ["Dy", "9d", 0.5, 0, 0.5], ["Tm", "3b", 0, 0, 0.5], ["Se", "6c", 0, 0, 0.2444], ["Se", "18h", 0.1652, 0.8348, 0.5772]], "relaxed_in": "r²SCAN+rVV10", "starting_structure": "a calculated one from the Alexandria database"}, "values": {"electron_mass_mₑ": 0.54, "electron_masses_by_direction_mₑ": {"in the ab plane": 0.48, "along c": 0.71}, "electron_density_of_states_mass_mₑ": 1.0, "effective_density_of_conduction_states_at_300_K_per_cm3": 2.5e+19, "distance_to_the_next_conduction_band_eV": 0.01, "hole_mass_mₑ": 0.73, "hole_masses_by_direction_mₑ": {"in the ab plane": 0.53, "along c": 2.9}, "hole_density_of_states_mass_mₑ": 1.4, "effective_density_of_valence_states_at_300_K_per_cm3": 4.4e+19, "distance_to_the_next_valence_band_eV": 0.0}, "ground_state": {"method": "r²SCAN+rVV10", "program": "our DFT code", "energy_above_hull_meV_per_atom": 1, "magnetic_order_without_4f_moments": "none"}, "notes_on_the_results": {"notes": ["Two bands meet at the valence top, to within 5 meV."]}, "run_times": {"this_property": ["Our DFT code, r²SCAN+rVV10 single point with band energies (16 atoms, 3×3×3 k-mesh, bands at 19 k-points): 30 s on 4 vCPUs (Intel Xeon).", "Our DFT code, r²SCAN+rVV10 single point with band energies, 5 runs (16 atoms, 3×3×3 k-mesh): from 24 s (bands at 114 k-points) to 49 s (bands at 249 k-points) on 16 vCPUs (Intel Xeon), summing to 3.0 min.", "BoltzTraP2, band interpolation and Boltzmann transport (16 atoms, 6 bands, 610 irreducible k-points): 11 s on 4 vCPUs (AMD EPYC).", "Together these used 52 vCPU-minutes."]}}